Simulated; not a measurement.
{"series": "on α-cristobalite SiO₂(101) with 4.9 single silanols per nm²: H₂O replaces one Cl of grafted ZrCl₄ after another", "what_changes": "the number of ligands already replaced", "about": "These values are gathered from the members' own records, and the series may have further members that aren't given here. A pair of members is compared in the methods that have both. The methods disagree on it if two put it in opposite orders, each by more than any stated margin, and it's otherwise too close to tell if one is within that margin. Signs are counted likewise. A percentage is null where the mean size is within the margin. Agreement between methods doesn't show that they're right.", "quantities": [{"quantity": "the barrier from the lowest earlier minimum on the surface to the saddle, in eV", "methods_and_checks": ["Plane-wave PAW DFT on slabs in VASP 6.6.1, with no zero-point terms. A learned potential proposed the structures, r²SCAN+rVV10 converged them, and any other method is a single point on those. This sort of step missed our check against measurements. Against 4 measured apparent activation energies, of silanes with silica's OH and of water with Al–CH₃, with zero-point terms added, r²SCAN+rVV10 was off by 0.27 eV on average (31% of their mean size), and too low in 2. On the same structures the error was 0.26 eV (30%) in HSE06-D3(BJ), 0.28 eV (33%) in rev-vdW-DF2, 0.48 eV (56%) in RPBE. Of 5 differences over 0.3 eV between those cases, r²SCAN+rVV10 had the right sign in 3, and was off by 0.45 eV (55%) on average. One reference was measured in supercritical CO₂, and one is our slope through two measured rates. No barrier of a metal precursor, or on a nitride, was checked. As a rough test of energies, one molecule's ligand exchanges in r²SCAN+rVV10 released this share of a whole cycle's measured heat, which includes the film's condensation: 72% for Al₂O₃. These checks, and any counts of repeated searches, are from calculations in our DFT code, another code. On our DFT code's structures for 81 cases, VASP's barriers and energies differed from that code's by a mean 0.016 eV in r²SCAN+rVV10 (1.4% of their mean size), by 0.009 eV or less in HSE06-D3(BJ) and RPBE (under 1%), and by 0.031 eV in rev-vdW-DF2 (3%). In the 38 quickest of 64 cases that were repeated whole, r²SCAN+rVV10's values differed by a median 0.013 eV (1%). But three of those searches ended with another path or site, and had values up to fourfold, or 1.5 eV, apart. RPBE has no dispersion term, so can put a state that dispersion binds, as it does a large adsorbed molecule, far too high. The methods' agreement is therefore also counted without it."], "members": [{"member": "1", "note": "Its own record lists a doubt. Its saddle is very loose, or another motion's.", "r²SCAN+rVV10": 1.13, "HSE06-D3(BJ)": 1.14, "rev-vdW-DF2": 1.08, "RPBE": 0.95}, {"member": "2", "note": "Its own record lists a doubt. Its saddle is very loose, or another motion's.", "r²SCAN+rVV10": 0.89, "HSE06-D3(BJ)": 0.83, "rev-vdW-DF2": 0.76, "RPBE": 0.58}], "agreement": {"margin": 0.03, "all methods but RPBE": {"on_each_member's_sign": {"agree": 2, "disagree": 0}, "on_each_pair's_order": {"agree": 1, "disagree": 0}}, "all methods": {"on_each_member's_sign": {"agree": 2, "disagree": 0}, "on_each_pair's_order": {"agree": 1, "disagree": 0}}, "HSE06-D3(BJ) against r²SCAN+rVV10": {"on_each_member's_sign": {"agree": 2, "disagree": 0}, "on_each_pair's_order": {"agree": 1, "disagree": 0}, "mean_difference": -0.025, "mean_absolute_difference_as_percent_of_the_mean_size": 3.5, "mean_absolute_difference_in_changes_between_members_as_percent_of_their_mean_size": 29.2}, "rev-vdW-DF2 against r²SCAN+rVV10": {"on_each_member's_sign": {"agree": 2, "disagree": 0}, "on_each_pair's_order": {"agree": 1, "disagree": 0}, "mean_difference": -0.09, "mean_absolute_difference_as_percent_of_the_mean_size": 8.9, "mean_absolute_difference_in_changes_between_members_as_percent_of_their_mean_size": 33.3}, "RPBE against r²SCAN+rVV10": {"on_each_member's_sign": {"agree": 2, "disagree": 0}, "on_each_pair's_order": {"agree": 1, "disagree": 0}, "mean_difference": -0.245, "mean_absolute_difference_as_percent_of_the_mean_size": 24.3, "mean_absolute_difference_in_changes_between_members_as_percent_of_their_mean_size": 54.2}}}, {"quantity": "the largest rise on the whole way from the reactants to the products, any desorption included, in eV", "methods_and_checks": ["Plane-wave PAW DFT on slabs in VASP 6.6.1, with no zero-point terms. A learned potential proposed the structures, r²SCAN+rVV10 converged them, and any other method is a single point on those. This sort of step missed our check against measurements. Against 4 measured apparent activation energies, of silanes with silica's OH and of water with Al–CH₃, with zero-point terms added, r²SCAN+rVV10 was off by 0.27 eV on average (31% of their mean size), and too low in 2. On the same structures the error was 0.26 eV (30%) in HSE06-D3(BJ), 0.28 eV (33%) in rev-vdW-DF2, 0.48 eV (56%) in RPBE. Of 5 differences over 0.3 eV between those cases, r²SCAN+rVV10 had the right sign in 3, and was off by 0.45 eV (55%) on average. One reference was measured in supercritical CO₂, and one is our slope through two measured rates. No barrier of a metal precursor, or on a nitride, was checked. As a rough test of energies, one molecule's ligand exchanges in r²SCAN+rVV10 released this share of a whole cycle's measured heat, which includes the film's condensation: 72% for Al₂O₃. These checks, and any counts of repeated searches, are from calculations in our DFT code, another code. On our DFT code's structures for 81 cases, VASP's barriers and energies differed from that code's by a mean 0.016 eV in r²SCAN+rVV10 (1.4% of their mean size), by 0.009 eV or less in HSE06-D3(BJ) and RPBE (under 1%), and by 0.031 eV in rev-vdW-DF2 (3%). In the 38 quickest of 64 cases that were repeated whole, r²SCAN+rVV10's values differed by a median 0.013 eV (1%). But three of those searches ended with another path or site, and had values up to fourfold, or 1.5 eV, apart. RPBE has no dispersion term, so can put a state that dispersion binds, as it does a large adsorbed molecule, far too high. The methods' agreement is therefore also counted without it."], "members": [{"member": "1", "note": "Its own record lists a doubt.", "r²SCAN+rVV10": 1.41, "HSE06-D3(BJ)": 1.35, "rev-vdW-DF2": 1.29, "RPBE": 0.95}, {"member": "2", "note": "Its own record lists a doubt.", "r²SCAN+rVV10": 1.2, "HSE06-D3(BJ)": 1.11, "rev-vdW-DF2": 1.03, "RPBE": 0.69}], "agreement": {"margin": 0.03, "all methods but RPBE": {"on_each_member's_sign": {"agree": 2, "disagree": 0}, "on_each_pair's_order": {"agree": 1, "disagree": 0}}, "all methods": {"on_each_member's_sign": {"agree": 2, "disagree": 0}, "on_each_pair's_order": {"agree": 1, "disagree": 0}}, "HSE06-D3(BJ) against r²SCAN+rVV10": {"on_each_member's_sign": {"agree": 2, "disagree": 0}, "on_each_pair's_order": {"agree": 1, "disagree": 0}, "mean_difference": -0.075, "mean_absolute_difference_as_percent_of_the_mean_size": 5.7, "mean_absolute_difference_in_changes_between_members_as_percent_of_their_mean_size": 14.3}, "rev-vdW-DF2 against r²SCAN+rVV10": {"on_each_member's_sign": {"agree": 2, "disagree": 0}, "on_each_pair's_order": {"agree": 1, "disagree": 0}, "mean_difference": -0.145, "mean_absolute_difference_as_percent_of_the_mean_size": 11.1, "mean_absolute_difference_in_changes_between_members_as_percent_of_their_mean_size": 23.8}, "RPBE against r²SCAN+rVV10": {"on_each_member's_sign": {"agree": 2, "disagree": 0}, "on_each_pair's_order": {"agree": 1, "disagree": 0}, "mean_difference": -0.485, "mean_absolute_difference_as_percent_of_the_mean_size": 37.2, "mean_absolute_difference_in_changes_between_members_as_percent_of_their_mean_size": 23.8}}}, {"quantity": "the saddle's energy from the gas, in eV", "methods_and_checks": ["Plane-wave PAW DFT on slabs in VASP 6.6.1, with no zero-point terms. A learned potential proposed the structures, r²SCAN+rVV10 converged them, and any other method is a single point on those. This sort of step missed our check against measurements. Against 4 measured apparent activation energies, of silanes with silica's OH and of water with Al–CH₃, with zero-point terms added, r²SCAN+rVV10 was off by 0.27 eV on average (31% of their mean size), and too low in 2. On the same structures the error was 0.26 eV (30%) in HSE06-D3(BJ), 0.28 eV (33%) in rev-vdW-DF2, 0.48 eV (56%) in RPBE. Of 5 differences over 0.3 eV between those cases, r²SCAN+rVV10 had the right sign in 3, and was off by 0.45 eV (55%) on average. One reference was measured in supercritical CO₂, and one is our slope through two measured rates. No barrier of a metal precursor, or on a nitride, was checked. As a rough test of energies, one molecule's ligand exchanges in r²SCAN+rVV10 released this share of a whole cycle's measured heat, which includes the film's condensation: 72% for Al₂O₃. These checks, and any counts of repeated searches, are from calculations in our DFT code, another code. On our DFT code's structures for 81 cases, VASP's barriers and energies differed from that code's by a mean 0.016 eV in r²SCAN+rVV10 (1.4% of their mean size), by 0.009 eV or less in HSE06-D3(BJ) and RPBE (under 1%), and by 0.031 eV in rev-vdW-DF2 (3%). In the 38 quickest of 64 cases that were repeated whole, r²SCAN+rVV10's values differed by a median 0.013 eV (1%). But three of those searches ended with another path or site, and had values up to fourfold, or 1.5 eV, apart. RPBE has no dispersion term, so can put a state that dispersion binds, as it does a large adsorbed molecule, far too high. The methods' agreement is therefore also counted without it."], "members": [{"member": "1", "note": "Its own record lists a doubt. Its saddle is very loose, or another motion's.", "r²SCAN+rVV10": -0.01, "HSE06-D3(BJ)": 0.11, "rev-vdW-DF2": 0.03, "RPBE": 0.36}, {"member": "2", "note": "Its own record lists a doubt. Its saddle is very loose, or another motion's.", "r²SCAN+rVV10": 0.08, "HSE06-D3(BJ)": 0.15, "rev-vdW-DF2": 0.07, "RPBE": 0.26}], "agreement": {"margin": 0.03, "all methods but RPBE": {"on_each_member's_sign": {"agree": 1, "disagree": 0, "too_close_to_tell": 1}, "on_each_pair's_order": {"agree": 1, "disagree": 0}}, "all methods": {"on_each_member's_sign": {"agree": 1, "disagree": 0, "too_close_to_tell": 1}, "on_each_pair's_order": {"agree": 0, "disagree": 1}}, "HSE06-D3(BJ) against r²SCAN+rVV10": {"on_each_member's_sign": {"agree": 1, "disagree": 0, "too_close_to_tell": 1}, "on_each_pair's_order": {"agree": 1, "disagree": 0}, "mean_difference": 0.095, "mean_absolute_difference_as_percent_of_the_mean_size": 211.1, "mean_absolute_difference_in_changes_between_members_as_percent_of_their_mean_size": 55.6}, "rev-vdW-DF2 against r²SCAN+rVV10": {"on_each_member's_sign": {"agree": 1, "disagree": 0, "too_close_to_tell": 1}, "on_each_pair's_order": {"agree": 1, "disagree": 0}, "mean_difference": 0.015, "mean_absolute_difference_as_percent_of_the_mean_size": 55.6, "mean_absolute_difference_in_changes_between_members_as_percent_of_their_mean_size": 55.6}, "RPBE against r²SCAN+rVV10": {"on_each_member's_sign": {"agree": 1, "disagree": 0, "too_close_to_tell": 1}, "on_each_pair's_order": {"agree": 0, "disagree": 1}, "mean_difference": 0.275, "mean_absolute_difference_as_percent_of_the_mean_size": 611.1, "mean_absolute_difference_in_changes_between_members_as_percent_of_their_mean_size": 211.1}}}, {"quantity": "the adsorption energy, in eV", "methods_and_checks": ["Plane-wave PAW DFT on slabs in VASP 6.6.1, with no zero-point terms. A learned potential proposed the structures, r²SCAN+rVV10 converged them, and any other method is a single point on those. This sort of step missed our check against measurements. Against 4 measured apparent activation energies, of silanes with silica's OH and of water with Al–CH₃, with zero-point terms added, r²SCAN+rVV10 was off by 0.27 eV on average (31% of their mean size), and too low in 2. On the same structures the error was 0.26 eV (30%) in HSE06-D3(BJ), 0.28 eV (33%) in rev-vdW-DF2, 0.48 eV (56%) in RPBE. Of 5 differences over 0.3 eV between those cases, r²SCAN+rVV10 had the right sign in 3, and was off by 0.45 eV (55%) on average. One reference was measured in supercritical CO₂, and one is our slope through two measured rates. No barrier of a metal precursor, or on a nitride, was checked. As a rough test of energies, one molecule's ligand exchanges in r²SCAN+rVV10 released this share of a whole cycle's measured heat, which includes the film's condensation: 72% for Al₂O₃. These checks, and any counts of repeated searches, are from calculations in our DFT code, another code. On our DFT code's structures for 81 cases, VASP's barriers and energies differed from that code's by a mean 0.016 eV in r²SCAN+rVV10 (1.4% of their mean size), by 0.009 eV or less in HSE06-D3(BJ) and RPBE (under 1%), and by 0.031 eV in rev-vdW-DF2 (3%). In the 38 quickest of 64 cases that were repeated whole, r²SCAN+rVV10's values differed by a median 0.013 eV (1%). But three of those searches ended with another path or site, and had values up to fourfold, or 1.5 eV, apart. RPBE has no dispersion term, so can put a state that dispersion binds, as it does a large adsorbed molecule, far too high. The methods' agreement is therefore also counted without it."], "members": [{"member": "1", "note": "Its own record lists a doubt.", "r²SCAN+rVV10": -1.14, "HSE06-D3(BJ)": -1.02, "rev-vdW-DF2": -1.05, "RPBE": -0.59}, {"member": "2", "note": "Its own record lists a doubt.", "r²SCAN+rVV10": -0.81, "HSE06-D3(BJ)": -0.68, "rev-vdW-DF2": -0.68, "RPBE": -0.31}], "agreement": {"margin": 0.03, "all methods but RPBE": {"on_each_member's_sign": {"agree": 2, "disagree": 0}, "on_each_pair's_order": {"agree": 1, "disagree": 0}}, "all methods": {"on_each_member's_sign": {"agree": 2, "disagree": 0}, "on_each_pair's_order": {"agree": 1, "disagree": 0}}, "HSE06-D3(BJ) against r²SCAN+rVV10": {"on_each_member's_sign": {"agree": 2, "disagree": 0}, "on_each_pair's_order": {"agree": 1, "disagree": 0}, "mean_difference": 0.125, "mean_absolute_difference_as_percent_of_the_mean_size": 12.8, "mean_absolute_difference_in_changes_between_members_as_percent_of_their_mean_size": 3.0}, "rev-vdW-DF2 against r²SCAN+rVV10": {"on_each_member's_sign": {"agree": 2, "disagree": 0}, "on_each_pair's_order": {"agree": 1, "disagree": 0}, "mean_difference": 0.11, "mean_absolute_difference_as_percent_of_the_mean_size": 11.3, "mean_absolute_difference_in_changes_between_members_as_percent_of_their_mean_size": 12.1}, "RPBE against r²SCAN+rVV10": {"on_each_member's_sign": {"agree": 2, "disagree": 0}, "on_each_pair's_order": {"agree": 1, "disagree": 0}, "mean_difference": 0.525, "mean_absolute_difference_as_percent_of_the_mean_size": 53.8, "mean_absolute_difference_in_changes_between_members_as_percent_of_their_mean_size": 15.2}}}, {"quantity": "the reaction energy, in eV", "methods_and_checks": ["Plane-wave PAW DFT on slabs in VASP 6.6.1, with no zero-point terms. A learned potential proposed the structures, r²SCAN+rVV10 converged them, and any other method is a single point on those. This sort of step missed our check against measurements. Against 4 measured apparent activation energies, of silanes with silica's OH and of water with Al–CH₃, with zero-point terms added, r²SCAN+rVV10 was off by 0.27 eV on average (31% of their mean size), and too low in 2. On the same structures the error was 0.26 eV (30%) in HSE06-D3(BJ), 0.28 eV (33%) in rev-vdW-DF2, 0.48 eV (56%) in RPBE. Of 5 differences over 0.3 eV between those cases, r²SCAN+rVV10 had the right sign in 3, and was off by 0.45 eV (55%) on average. One reference was measured in supercritical CO₂, and one is our slope through two measured rates. No barrier of a metal precursor, or on a nitride, was checked. As a rough test of energies, one molecule's ligand exchanges in r²SCAN+rVV10 released this share of a whole cycle's measured heat, which includes the film's condensation: 72% for Al₂O₃. These checks, and any counts of repeated searches, are from calculations in our DFT code, another code. On our DFT code's structures for 81 cases, VASP's barriers and energies differed from that code's by a mean 0.016 eV in r²SCAN+rVV10 (1.4% of their mean size), by 0.009 eV or less in HSE06-D3(BJ) and RPBE (under 1%), and by 0.031 eV in rev-vdW-DF2 (3%). In the 38 quickest of 64 cases that were repeated whole, r²SCAN+rVV10's values differed by a median 0.013 eV (1%). But three of those searches ended with another path or site, and had values up to fourfold, or 1.5 eV, apart. RPBE has no dispersion term, so can put a state that dispersion binds, as it does a large adsorbed molecule, far too high. The methods' agreement is therefore also counted without it."], "members": [{"member": "1", "note": "Its own record lists a doubt.", "r²SCAN+rVV10": 0.27, "HSE06-D3(BJ)": 0.33, "rev-vdW-DF2": 0.25, "RPBE": 0.26}, {"member": "2", "note": "Its own record lists a doubt.", "r²SCAN+rVV10": 0.4, "HSE06-D3(BJ)": 0.43, "rev-vdW-DF2": 0.35, "RPBE": 0.37}], "agreement": {"margin": 0.03, "all methods but RPBE": {"on_each_member's_sign": {"agree": 2, "disagree": 0}, "on_each_pair's_order": {"agree": 1, "disagree": 0}}, "all methods": {"on_each_member's_sign": {"agree": 2, "disagree": 0}, "on_each_pair's_order": {"agree": 1, "disagree": 0}}, "HSE06-D3(BJ) against r²SCAN+rVV10": {"on_each_member's_sign": {"agree": 2, "disagree": 0}, "on_each_pair's_order": {"agree": 1, "disagree": 0}, "mean_difference": 0.045, "mean_absolute_difference_as_percent_of_the_mean_size": 13.4, "mean_absolute_difference_in_changes_between_members_as_percent_of_their_mean_size": 23.1}, "rev-vdW-DF2 against r²SCAN+rVV10": {"on_each_member's_sign": {"agree": 2, "disagree": 0}, "on_each_pair's_order": {"agree": 1, "disagree": 0}, "mean_difference": -0.035, "mean_absolute_difference_as_percent_of_the_mean_size": 10.4, "mean_absolute_difference_in_changes_between_members_as_percent_of_their_mean_size": 23.1}, "RPBE against r²SCAN+rVV10": {"on_each_member's_sign": {"agree": 2, "disagree": 0}, "on_each_pair's_order": {"agree": 1, "disagree": 0}, "mean_difference": -0.02, "mean_absolute_difference_as_percent_of_the_mean_size": 6.0, "mean_absolute_difference_in_changes_between_members_as_percent_of_their_mean_size": 15.4}}}]}